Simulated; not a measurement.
{"formula": "SrAu2O4", "space_group": "I4_1/a", "property": "point defect", "of": {"defect": "F on O's site"}, "method": {"name": "r²SCAN supercell at one k-point, searched from several starting structures in PBEsol, corrected for its size, and set against HSE06's band edges", "program": "VASP 6.6.1, with our DFT code for the band edges and the permittivity, and pydefect 0.10.1 for the correction", "known_error": "Twenty donors' levels were 0.15 eV from measured ones on average, but the seven deeper than 0.1 eV were 0.4 off and the worst 1.4; formation energies were 0.5 eV off for Schottky and Frenkel pairs, nearly all in halides, and a like calculation of neutral oxygen vacancies was 0.8 eV off."}, "notes": ["Charges from +1 to −3 were calculated, in a supercell of 70 atoms whose images lie 10.2 Å apart. There, at one mean-value k-point, away from Γ, VASP relaxed 18 defect structures with PBEsol, and then, with r²SCAN, the best at each charge that the defect held. A relaxation stops, often at its first step in the second functional, once it is predicted to gain under 4 meV more in the first or 8 meV in the second, and that gain is counted. One that runs out of steps may have up to 50 meV left. The size correction (after Kumagai and Oba) uses a static permittivity of 8.9 to 10.8 by axis.", "A charge more negative than −1 would be unusual for this defect, and isn't counted. Its last electrons may be trapped on the host's atoms beside it. Whether a charge more negative than −1 is stable isn't known, since that turns on an energy that this method can't give.", "The remaining notes are on the crystal's structure and ground state.", "In our tests on compounds of Rh, Ir, Pd, Pt or Au with oxygen or a halogen, the gap in r²SCAN was typically 30 to 50% narrower than HSE06's, which may itself be too wide.", "With spin–orbit coupling a gap in r²SCAN is usually too narrow, so it needn't be nearer the real one than the gap without."], "caution": "Some of these results are doubtful; see the notes after them.", "structure": {"origin_choice": 2, "cell": {"a": 6.213, "c": 10.188}, "sites": [["Sr", "4a", 0, 0.25, 0.125], ["Au", "8d", 0, 0, 0.5], ["O", "16f", 0.151, 0.4692, 0.3268]], "relaxed_in": "r²SCAN", "starting_structure": "a measured one from the Crystallography Open Database"}, "values": {"host_band_gap_eV": 3.25, "stable_charges": [1, 0, -1], "further_charges_may_be_stable": true, "transition_levels": [{"charges": "+1/0", "above_valence_band_eV": 1.89, "below_conduction_band_eV": 1.36}, {"charges": "0/-1", "above_valence_band_eV": 2.63, "below_conduction_band_eV": 0.63}], "formation_energy_with_fermi_level_at_valence_band_top_eV": {"+1": 0.51, "0": 2.4, "-1": 5.03}, "formation_energy_with_fermi_level_in_mid_gap_eV": 2.14, "growth_for_these_energies": {"chemical_potentials_from_elements_at_0_K_eV": {"F": -3.77, "O": -0.88}, "in_equilibrium_with": ["elemental Au", "solid Sr₅Au₂O₈ from the Materials Project", "solid SrF₂ from the Materials Project"]}, "unpaired_electrons": {"+1": 0, "0": 1, "-1": 0}, "capture_of_a_carrier": {"charge_before": 0, "captures": "hole", "zero_phonon_line_eV": 1.89, "relaxation_energy_eV": 0.68, "mean_phonon_energy_meV": 38, "huang_rhys_factor": 17.8, "classical_barrier_to_nonradiative_capture_eV": 0.54, "emission_peak_if_radiative_eV": 1.21, "emission_width_at_300_K_eV": 0.48}}, "ground_state": {"method": "r²SCAN", "program": "our DFT code", "energy_above_hull_meV_per_atom": 0, "magnetic_order": "none"}, "notes_on_the_results": {"notes": ["Aligned by the mean electrostatic potential, HSE06's valence-band top lies 0.92 eV below r²SCAN's, and its conduction-band bottom 0.43 eV above r²SCAN's, whose gap is 1.90 eV with the supercell's settings. These values leave out spin–orbit coupling, which narrows the ground state's gap by 0.11 eV. Unless it is said below, a deep level stays put while those edges move, so its depth changes by that edge's shift.", "At a charge of +1, it has 2 Au at 2.11 Å and 2 Sr at 2.68 to 2.73 Å, where O had 2 Au at 2.01 Å and 2 Sr at 2.61 to 2.64 Å. At a charge of 0, with one unpaired electron and 77% of the atoms' spin on one Au and one O, it has 2 Au at 2.06 to 2.48 Å and 2 Sr at 2.52 to 2.58 Å, where O had 2 Au at 2.01 Å and 2 Sr at 2.61 to 2.64 Å, and lies 0.4 Å off the site. At a charge of −1, it has 2 Sr at 2.29 to 2.34 Å, 1 Au at 2.39 Å and 2 O at 2.62 to 2.68 Å, where O had 2 Au at 2.01 Å and 2 Sr at 2.61 to 2.64 Å (of which 1 Au is now 2.80 Å away), and lies 1.0 Å off the site. At a charge of −2, with one unpaired electron and 54% of the atoms' spin on one Au and one O, it has 2 Sr at 2.27 to 2.32 Å, 1 Au at 2.46 Å and 2 O at 2.62 Å, where O had 2 Au at 2.01 Å and 2 Sr at 2.61 to 2.64 Å (of which 1 Au is now 2.81 Å away), and lies 1.0 Å off the site.", "By these energies the crystal can't form from O₂ at 1000 K and 1 bar (−1.10 eV for O), so the growth that needs the least of that gas is taken, whether or not it is the best.", "At a charge of 0 the defect can capture a hole from the valence-band top, which frees 1.89 eV. The atoms then move, by 2.7 amu^½ Å in mass-weighted distance, and give 0.68 eV to phonons, so the emission peaks at 1.21 eV. Of that relaxation, 0.08 eV is the correction for the cell's size, mostly for the ions' polarisation beyond it. The motion and its forces are only those within the cell. By the forces that set off that motion, the phonons' mean energy is 38 meV, and so the Huang–Rhys factor is 18. That makes the band 0.38 eV wide at half its height in the cold, and 0.48 eV at 300 K. The two states' parabolas cross 0.54 eV up, which is the classical barrier to capture without light. Any error in HSE06's gap passes into these energies. Stiff modes rule the phonons' mean energy, so the Huang–Rhys factor is a lower bound. In our tests in GaN, this method's emission peaks were 0.15 to 0.9 eV too low.", "These numbers aren't settled, and are only for information. With the Fermi level at the valence-band top, the formation energy came out at 7.98 eV at a charge of −2 and 12.37 eV at −3. Counted from the valence-band top, the runs put the level (−1/−2) at 2.95 eV.", "Only the nearest neighbours are listed, so longer bonds may be left out. HSE06 often makes so wide a gap too narrow, by a few tenths of an eV or, in the widest, by over 2 eV, so levels may lie further from one edge or both than is given, and one just inside the true gap may be missed. The edges' error also passes into the formation energies of charged states, and of those with a shallow or localised carrier."]}, "run_times": {"this_property": ["Our DFT code, r²SCAN single point (14 atoms, 4×4×4 k-mesh): 8 s on 4 vCPUs (AMD EPYC).", "Our DFT code, HSE06 single point with band energies (14 atoms, 4×4×4 k-mesh, bands at 2 k-points): 44 s on 16 vCPUs (AMD EPYC).", "Our DFT code, r²SCAN single point with band energies (14 atoms, 5×5×5 k-mesh, bands at 4 k-points): 10 s on 4 vCPUs (AMD EPYC).", "Our DFT code, r²SCAN DFPT Γ-point phonons, permittivity and Born charges with their ground state (14 atoms, 75 k-points, further k-points of its own for the field's response): 20 s on 16 vCPUs (AMD EPYC).", "pydefect, finite-size charge corrections, 21 runs: 2 to 3 s each on 4 vCPUs (AMD EPYC), summing to 43 s.", "Its runs, timed or not, include those on the perfect crystal, and any on an element, but not those behind its hull of competing phases."]}}